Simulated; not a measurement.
{"formula": "CaSn3S4", "space_group": "Pm", "property": "relaxed structure and formation energy", "method": {"name": "r²SCAN+rVV10", "program": "dft", "known_error": "On layered crystals in our tests, it missed measured formation enthalpies by 0.08 eV per atom and volumes by 1.9% on average. Its competing phases and elements may have used any of our builds. Put on one zero, their energies agreed within 0.13 meV per atom in nine of ten, but about one magnetic run in fifty ended in another state."}, "notes": ["A learned potential took the relaxation's first steps, and DFT finished it. No distortion of lower symmetry was looked for, except any that an order of spins or orbitals brings, so the crystal may be unstable against one.", "The values with spin–orbit coupling rest on a further run, with no atom moved. All the others leave it out.", "The hull is built from a list of measured and predicted phases of these elements, in the same method. Most of those were relaxed by a learned potential and then loosely by DFT, which in a few left the potential's cell as it was.", "A label such as Sn1 counts that element's sites, in the structure's order.", "The formation energy is relative to fcc Ca, grey Sn and orthorhombic S₈.", "Our list of phases has no other structure of this formula, so none was compared."], "caution": "Some of these results are doubtful; see the notes after them.", "structure": {"cell": {"a": 4.204, "b": 4.015, "c": 11.444, "beta": 95.91}, "sites": [["Ca", "1a", 0, 0, 0], ["Sn", "1a", 0.1316, 0, 0.5137], ["Sn", "1b", 0.4754, 0.5, 0.745], ["Sn", "1b", 0.6082, 0.5, 0.2507], ["S", "1a", 0.1772, 0, 0.2558], ["S", "1a", 0.8878, 0, 0.7561], ["S", "1b", 0.4915, 0.5, 0.9761], ["S", "1b", 0.7225, 0.5, 0.4786]], "relaxed_in": "r²SCAN+rVV10", "before_relaxation": {"source": "a calculated one from the Open Quantum Materials Database", "space_group": "Pm", "cell": {"a": 4.183, "b": 4.082, "c": 11.61, "beta": 96.75}, "sites": [["Ca", "1a", 0, 0, 0], ["Sn", "1a", 0.124, 0, 0.5088], ["Sn", "1b", 0.4581, 0.5, 0.7518], ["Sn", "1b", 0.5867, 0.5, 0.2531], ["S", "1a", 0.1287, 0, 0.2562], ["S", "1a", 0.8833, 0, 0.7595], ["S", "1b", 0.4956, 0.5, 0.9849], ["S", "1b", 0.699, 0.5, 0.4821]]}}, "values": {"formation_energy_eV_per_atom": -0.957, "energy_above_hull_meV_per_atom": 56, "cohesive_energy_eV_per_atom": 4.07, "band_gap_eV": 0.57, "gap_is_direct": false, "least_direct_gap_eV": 0.71, "density_g_per_cm3": 4.53, "volume_Å3_per_atom": 24.02, "magnetic_order": "none", "formation_energy_with_spin_orbit_eV_per_atom": -0.949, "band_gap_with_spin_orbit_eV": 0.51, "least_direct_gap_with_spin_orbit_eV": 0.63, "dimensions_of_bonding": 2, "is_polar": true, "nearest_neighbours_Å": {"Sn–S": 2.6, "Ca–S": 2.78}, "neighbours": {"Ca": "6 S at 2.78 to 2.95 Å [CaS₆ octahedron, angles 82 to 102°]", "Sn1": "6 S (2 at 2.65 and 4 at 2.98 to 3.25 Å, the nearest two 99° apart)", "Sn2": "6 S (3 at 2.64 to 2.65 and 3 at 3.20 to 3.32 Å) [SnS₃ trigonal pyramid]", "Sn3": "6 S (3 at 2.60 to 2.71 and 3 at 3.12 to 3.13 Å)", "S1": "5 Sn (2 at 2.71, 1 at 2.98 and 2 at 3.12 Å) and 1 Ca at 2.95 Å", "S2": "5 Sn (2 at 2.65, 1 at 3.05 and 2 at 3.20 Å) and 1 Ca at 2.78 Å", "S3": "2 Sn at 2.64 and 3.13 Å and 4 Ca (2 at 2.91 and 2 at 2.92 Å)", "S4": "6 Sn (3 at 2.60 to 2.65 and 3 at 3.25 to 3.32 Å)"}, "shortest_distances_of_other_pairs_Å": {"Sn–Sn": 3.51, "Ca–Sn": 3.99}, "lowest_mixture_of_other_formulas": [{"formula": "SnS", "space_group": "Pnma", "share_of_atoms": 0.75, "formation_energy_eV_per_atom": -0.522, "structure_is_from": "the Materials Project"}, {"formula": "CaS", "space_group": "Fm-3m", "share_of_atoms": 0.25, "formation_energy_eV_per_atom": -2.485, "structure_is_from": "the Materials Project"}], "energy_above_that_mixture_meV_per_atom": 56}, "notes_on_the_results": {"notes": ["With a gap as narrow as this crystal's, r²SCAN+rVV10 can put the wrong valley lowest, as it does in Ge.", "Through its 6 S, Ca shares edges with 4 Ca and 8 Sn, and corners with 4 Ca (Ca–S–Ca 169°) and 2 Sn. Through its 6 S, Sn1 shares edges with 12 Sn, and corners with 2 Ca and 4 Sn (Sn–S–Sn 160°). Through their 6 S, Sn2 and Sn3 each share edges with 4 Ca and 8 Sn, and corners with 6 Sn (Sn–S–Sn 151 to 172°).", "The strongest bonds, judged by their lengths, form layers, and the shortest contact between those is Sn–S at 3.05 Å.", "The relaxed crystal is itself among the listed phases, one from OQMD.", "No moments survive from a start with parallel spins.", "The band gap is indirect, from a point near k = (0.47, 0, −0.3) to a point near k = (0, 0.4, 0). The least direct gap lies at a point near k = (0.47, 0, −0.3). Here k is in the reciprocal axes of the conventional cell.", "At its size, the gap in r²SCAN+rVV10 is typically 20 to 40% too narrow, by our tests, and can be under half the real one."]}, "run_times": {"relaxation_and_ground_state": ["The learned potential PET-MAD, first guess at the structure, which DFT may not use (8 atoms): 13 s on 4 vCPUs (AMD EPYC).", "r²SCAN+rVV10 single point, 2 runs (8 atoms): 9 s (60 k-points) and 25 s (50 k-points, spin-polarised) on 4 vCPUs.", "r²SCAN+rVV10 relaxation, 2 runs (8 atoms): 14 s (100 k-points, 8 steps) and 20 s (196 k-points, 6 steps) on 16 vCPUs (AMD EPYC).", "r²SCAN+rVV10 single point with band energies (8 atoms, 120 k-points, bands at 201 k-points): 14 s on 16 vCPUs (AMD EPYC).", "r²SCAN+rVV10 single point with band energies, 2 runs (8 atoms, 120 k-points): 14 s (bands at 10 k-points) and 22 s (bands at 35 k-points) on 4 vCPUs (AMD EPYC).", "r²SCAN+rVV10+SOC single point with band energies (8 atoms, 60 k-points, bands at 11 k-points): 11 s on 16 vCPUs (AMD EPYC).", "Together these used 21 vCPU-minutes."]}}